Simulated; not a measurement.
{"formula": "Pd3Bi2S2", "space_group": "I2_13", "property": "Seebeck coefficient against doping and temperature", "of": {"carriers": "electrons"}, "method": {"name": "Boltzmann equation at a constant relaxation time, on r²SCAN's bands with spin–orbit coupling", "program": "The DFT code and BoltzTraP2 26.3.1", "known_error": "In our tests on six undoped semimetals at 300 K, it had the wrong sign in four, and missed the measured coefficients by 9 to 177 μV/K. In later tests with the DFT code on ScAs and WSi₂, whose bands overlap by over 1 eV, it had the right signs, and missed their small coefficients by up to 7 μV/K. Our only test on a doped crystal whose bands overlap by over 0.1 eV in r²SCAN was Cu₃SbSe₄, which is really a semiconductor, and there it missed measured coefficients by up to 340 μV/K."}, "notes": ["Each mass is that of one parabolic band with as many electrons and the same conductivity or Seebeck coefficient. Those are of the electrons alone, and count the undoped crystal's own among them.", "While one sign of carrier conducts, the coefficient depends on how the relaxation time changes with energy, and not on its length. The second set of values has scattering in proportion to the density of states, which in doped crystals missed measurements by more, nearly always falling short, and sometimes had the wrong sign. Among undoped semimetals it had the measured sign in CoSi, NbP, NbAs, TaAs and ScAs, but on r²SCAN's bands not in Fe₂VAl.", "Doping only moves the Fermi level in the static crystal's bands, which is crude at 10²¹ per cm³. Phonon drag and polarons are left out, and whether the crystal can be so doped or so heated isn't calculated."], "caution": "Some of these results are doubtful; see the notes after them.", "values": {"net_doping_per_cm3": [1e+18, 1e+19, 1e+20, 1e+21], "seebeck_coefficient_microvolt_per_K": {"300 K": [-2, -2, -3, -5], "600 K": [-4, -4, -4, -7], "900 K": [-5, -5, -5, -7]}, "seebeck_coefficient_with_scattering_by_density_of_states_microvolt_per_K": {"300 K": [12, 12, 12, 7], "600 K": [12, 12, 12, 7], "900 K": [5, 5, 5, 6]}, "conductivity_over_relaxation_time_1e18_per_ohm_m_s": {"300 K": [150, 150, 150, 150], "600 K": [150, 150, 150, 150], "900 K": [150, 150, 150, 160]}, "undoped_seebeck_coefficient_microvolt_per_K": {"300 K": -2, "600 K": -4, "900 K": -5}, "undoped_seebeck_coefficient_with_scattering_by_density_of_states_microvolt_per_K": {"300 K": 12, "600 K": 12, "900 K": 5}, "undoped_conductivity_over_relaxation_time_1e18_per_ohm_m_s": {"300 K": 150, "600 K": 150, "900 K": 150}, "undoped_carriers_of_each_sign_per_cm3": {"300 K": 1.3e+21, "600 K": 1.4e+21, "900 K": 1.5e+21}, "fermi_level_above_the_conduction_band_bottom_eV": {"300 K": [0.69, 0.69, 0.69, 0.76], "600 K": [0.68, 0.68, 0.69, 0.76], "900 K": [0.68, 0.68, 0.69, 0.75]}, "conductivity_mass_in_electron_masses": {"300 K": [0.59, 0.59, 0.6, 0.73], "600 K": [0.64, 0.64, 0.65, 0.76], "900 K": [0.7, 0.7, 0.71, 0.8]}, "seebeck_mass_in_electron_masses": {"300 K": [1.0, 1.0, 1.0, 1.2], "600 K": [1.0, 1.0, 1.1, 1.1], "900 K": [1.0, 1.0, 1.0, 1.0]}, "highest_power_factor_over_relaxation_time_1e10_W_per_m_K2_s": {"300 K": 0.36, "600 K": 0.7, "900 K": 0.84}, "doping_at_that_power_factor_per_cm3": {"300 K": 1e+21, "600 K": 1e+21, "900 K": 1e+21}, "seebeck_coefficient_at_that_power_factor_microvolt_per_K": {"300 K": -5, "600 K": -7, "900 K": -7}, "overlap_of_these_bands_eV": 2.04}, "structure": {"cell": {"a": 8.389}, "sites": [["Pd", "12b", 0.2814, 0, 0.25], ["Bi", "8a", 0.005, 0.005, 0.005], ["S", "8a", 0.2774, 0.2774, 0.2774]], "relaxed_in": "r²SCAN", "starting_structure": "a calculated one from the Materials Project"}, "ground_state": {"method": "r²SCAN", "program": "dft", "energy_above_hull_meV_per_atom": 0, "magnetic_order": "none"}, "notes_on_the_results": {"notes": ["The undoped crystal's own electrons and holes change the coefficient by 10 μV/K or more up to 10²¹ per cm³ at 300 K, up to 10²¹ at 600 K and up to 10²¹ at 900 K, and the second set's often at heavier doping and lower temperature too. Those values hang on the overlap, and on giving electrons and holes the same relaxation time. r²SCAN can close a real gap.", "The bands have an overlap of 2.04 eV, against an overlap of 1.87 eV without spin–orbit coupling. A narrow gap or an overlap can change much with the method, and these results with it.", "Within 0.3 eV of their bottom, the conduction bands have minima at H (one valley). Valleys with a barrier of under 15 meV between them count as one.", "BoltzTraP2 interpolated the bands from 570 k-points that symmetry leaves distinct, and misses further points in and around the overlap by about 4 meV.", "If the real crystal has a gap, even HSE06 may leave it too narrow or closed, since the structure was relaxed without one, which can move the bonds that set it.", "The undoped values hang on the overlap, and the coefficient above all on the assumption that electrons and holes have the same relaxation time. At 300, 600 and 900 K the two sets disagree even in its sign, so the bands alone don't settle it.", "The highest power factor is sought among the dopings of 10¹⁷ to 10²¹ per cm³ that give the coefficient the carriers' own sign, and leave the Fermi level within 0.5 eV of the overlap. At 300, 600 and 900 K it is still rising at one of those limits. At 300, 600 and 900 K its coefficient is under 100 μV/K in size, so the carriers' own conduction of heat would leave a poor thermoelectric."]}, "run_times": {"this_property": ["r²SCAN+SOC single point with band energies, 6 runs (14 atoms, 6×6×6 k-mesh): from 44 s (bands at 11 k-points) to 6.0 min (bands at 129 k-points) on 16 vCPUs (Intel Xeon), summing to 17 min.", "BoltzTraP2, band interpolation and Boltzmann transport (14 atoms, 36 bands, 570 irreducible k-points): 12 s on 4 vCPUs (AMD EPYC).", "BoltzTraP2, band interpolation and search for valleys (14 atoms, 36 bands, 570 irreducible k-points): 6 s on 4 vCPUs (AMD EPYC).", "Together these used 4.5 vCPU-hours."]}}